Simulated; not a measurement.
{"formula": "Fe6AlB2", "space_group": "Immm", "property": "orbital make-up of the electronic states", "method": {"name": "r²SCAN, with Löwdin's projections of the states", "program": "our DFT code", "known_error": "In our tests on 61 crystals, our DFT code and VASP agreed within 0.05 eV on a centre and 1 point on a share nine times in ten, but another choice of orbitals often changes a share by 10 to 60% of itself, and typically moves a centre by 0.1 eV, or by 0.3 for an early metal's d and 0.7 for a metal's p."}, "notes": ["Our DFT code projects the states on free atoms' orbitals, made orthogonal by Löwdin's method, and our own script averages over energy, so counts and shares are approximate.", "A shell's centre is the mean energy of the middle 80% of its filled states, over all its element's atoms, and its marks are the means around their 10% and 90% points. Its count includes its share of the bonds, so a formally empty shell has one too.", "Energies are from the Fermi level, and states are counted down to −12 eV, or −17 for Al 3p and B 2p. A shell may have gaps between its marks, so its centre is a mean and needn't be a level. Weight in a distant band can pull a mark far out, and the centre too.", "Densities of states are of both spins, and are converged to about 5%, except beside narrow peaks and in dips. Those at the Fermi level are averaged over about 0.1 eV, so beside a steep edge they take in its tail.", "The rest of the states lies in shells that aren't named, such as most elements' outer s, or in no orbital, as between the atoms. Most metals' empty p shells aren't projected on, so their neighbours' counts and shares take in part of that weight.", "The remaining notes are on the crystal's structure and ground state.", "r²SCAN puts the magnetic metals Cr, Fe and Co too low in energy beside many of their compounds, so one that has been made can seem unstable, most of all where that element is among its competing phases.", "r²SCAN can give a metal moments that are too large, or that the real one lacks, and can choose the wrong order."], "structure": {"cell": {"a": 6.709, "b": 7.091, "c": 7.815}, "sites": [["Fe", "8l", 0, 0.2197, 0.2476], ["Fe", "8m", 0.2996, 0, 0.3184], ["Fe", "8n", 0.2916, 0.2004, 0], ["Al", "2a", 0, 0, 0], ["Al", "2c", 0.5, 0.5, 0], ["B", "4g", 0, 0.36, 0], ["B", "4j", 0.5, 0, 0.1109]], "relaxed_in": "r²SCAN", "starting_structure": "a calculated one from the Alexandria database"}, "values": {"filled_shells": {"Fe 3d": {"electrons_per_atom": 6.8, "centre_eV": -2.89, "lower_mark_eV": -5.1, "upper_mark_eV": -1.0}, "Al 3p": {"electrons_per_atom": 2.5, "centre_eV": -4.13, "lower_mark_eV": -7.7, "upper_mark_eV": -1.5}, "B 2p": {"electrons_per_atom": 2.8, "centre_eV": -4.95, "lower_mark_eV": -8.4, "upper_mark_eV": -1.7}}, "states_at_the_fermi_level_per_eV_per_atom": 0.5, "mean_states_per_eV_per_atom_in_ranges_from_the_fermi_level": {"−1.5 to 0 eV": 0.63, "−0.3 to 0 eV": 0.54, "0 to 0.3 eV": 0.55, "0 to 1.5 eV": 0.7}, "shares_at_the_fermi_level_percent": {"Fe 3d": 80, "B 2p": 7, "Al 3p": 4, "the rest": 9}, "states_at_the_fermi_level_per_eV_per_atom_of_its_element": {"Fe 3d": 0.59, "Al 3p": 0.18, "B 2p": 0.16}}, "ground_state": {"method": "r²SCAN", "program": "our DFT code", "energy_above_hull_meV_per_atom": 89, "magnetic_order": "ferromagnetic"}, "notes_on_the_results": {"notes": ["Within 1.5 eV of the Fermi level the density of states, per eV and atom and averaged over about 0.1 eV, is highest (1.08) at the lower end of that range. Within 1.5 eV of the Fermi level it is lowest (0.46) at −0.60 eV."]}, "run_times": {"this_property": ["Our DFT code, r²SCAN single point with density of states (18 atoms, 7×7×7 k-mesh, 14×14×14 k-mesh for the density of states, spin-polarised): 2.2 min on 16 vCPUs (AMD EPYC)."]}}